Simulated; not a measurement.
{"step": "CH3* → CH2* + H*", "face": "tetragonal WSi₂(112)", "about": "Part of a network of reactions for the thermal atomic layer deposition of WSi2 on itself. The slab was cut from the crystal at rev-vdW-DF2's lattice (a = 3.226, c = 7.858 Å), and is 8.4 Å thick, with its lowest 57% of atoms held and Si outermost. In rev-vdW-DF2 it had the lowest surface energy of 19 endings of 9 low-index faces that aren't polar, each in its smallest cell, at chemical potentials midway between those of the film's equilibria with its two neighbouring solids. In rev-vdW-DF2's tests of this slab with Cl, CO and an adatom, a finer k-mesh than the energies' moved an energy of adsorption by up to 0.005 eV (0.3%), a wider cell (where the site was the same) by 0.04 eV (2.4%), and more held layers by 0.09 eV (5.5%), where the percentages are of those energies' mean size. Its outer atoms shift off their symmetric places, in patterns that lie within 0.02 eV a cell of one another. The film is taken to be this form of the crystal, though it may grow in another, or be amorphous.", "method": "Plane-wave PAW DFT in our DFT code. rev-vdW-DF2 made the structures and vibrations, from starts that learned potentials proposed, and r²SCAN+rVV10, optB88-vdW and RPBE are single points on those structures. optB88-vdW is close kin to rev-vdW-DF2, so their agreement shows little, and RPBE has no dispersion, so it binds large fragments too weakly. A star marks what is adsorbed. Each fragment is alone in its cell on a clean face, where a film that grows is crowded and rough. Energies are electronic, with no zero-point energy unless they say so. The slab is W24Si60, with its lowest 48 atoms held, in a cell of 1.24 nm² by 25 Å, with a dipole correction. Its k-mesh is 2×2 shifted for structures and 3×3 for energies, which are extrapolated from a Gaussian smearing of 0.2 eV. Each energy had a search for lower electronic states. rev-vdW-DF2's also tested for a magnet, and the other methods have spin only where it found one. Wavenumbers are with the slab held still, so by the reduced mass the stretch of a bond to one of its atoms is too low, by up to about half where that atom is much the lighter. Reactants and products are each at their lowest found, and apart, from runs that aren't among those timed here. Atoms count as bonded within 1.22 times the sum of their covalent radii plus 0.1 Å, and hollows of different stacking aren't told apart.", "search": "The learned potential PET-MAD began 18 scans and 40 guesses with the bonds half made, and refined the lowest, which it also tried at 24 other places. Another learned potential climbed from 32 copies of the lowest tops. DFT tried 1 of the lowest paths, and a lower one may exist. Moves between sites and conformers are taken to be faster than the step. One calculator jumped between all these structures, which is the likely cause of any warning on its trajectory's energy.", "known_errors": ["Against 15 barriers of small molecules on Ru, Rh, Ir and NiAl, derived from measurements (three are those of functionals that match molecular beams, one of them RPBE), the mean absolute error was 0.41 eV (46% of the mean size) in rev-vdW-DF2, 0.50 (55%) in r²SCAN+rVV10, 0.35 (39%) in optB88-vdW and 0.16 (18%) in RPBE. On average rev-vdW-DF2 put the 7 from the gas 0.56 eV (77%) too low, the 5 splittings on the surface 0.29 eV (31%) too low and the 3 recombinations 0.28 eV (22%) too high. In rev-vdW-DF2, 29 differences between them of over 0.2 eV (0.87 on average) were 58% off, and 86% had the right sign. So rev-vdW-DF2 missed our pass mark (0.2 eV and 25%, with differences under 50% off and 85% right in sign). RPBE met it. Trends between faces are barely tested. No measured case had a halogen, a precursor or a large ligand, or was on Mo or a silicide.", "A random 162 steps were searched again on PET-MAD alone, about three times as hard and from another seed. In rev-vdW-DF2 its top was over 0.1 eV lower (about 14% of a typical barrier) in 24, and that much higher in 11. Only 10 of the lower ones were converged saddles that lead to the products, and those were at most 0.5 eV lower.", "As a test of the program alone, VASP made r²SCAN+rVV10 single points on the same structures for 1099 steps of smaller fragments without spin. Its barriers differed from our DFT code's by a mean 0.004 eV (0.6% of their mean size), and by at most 0.03."], "outcome": "The top is a saddle that was converged on DFT's forces, with a negative curvature along its mode. DFT relaxations from its two sides gave the structures before and after it. Those could stop at 0.05 eV/Å, so either may be a shelf and no true minimum.", "top_above_the_reactants_eV": {"rev-vdW-DF2": 1.54, "r²SCAN+rVV10": 1.56, "optB88-vdW": 1.62, "RPBE": 1.78, "range": "0.24 eV, 15% of their mean size (0.08 eV without RPBE)"}, "reaction_energy_eV": {"rev-vdW-DF2": 0.41, "r²SCAN+rVV10": 0.34, "optB88-vdW": 0.42, "RPBE": 0.57, "range": "0.23 eV, 53% of their mean size (0.08 eV without RPBE)", "signs": "agree"}, "rates": {"about": "By transition-state theory, at kT/h over the highest in free energy of the top and the two sides, with no tunnelling, diffusion or count of equivalent paths. Where two fragments meet, a constant is per site, and is to be multiplied by both coverages. The adsorbate's atoms vibrate harmonically on a rigid slab, with imaginary modes and those under 50 cm⁻¹ raised to that, which understates the entropy of what is loosely bound.", "°C": [200, 300, 400], "forward": {"rev-vdW-DF2_zero_point_change_to_the_top_eV": -0.14, "rev-vdW-DF2_prefactor_over_the_top_at_300_°C_per_s": "1.4e+12", "log10_rate_constant_per_s": {"rev-vdW-DF2": [-2.8, -0.2, 1.7], "r²SCAN+rVV10": [-3.0, -0.4, 1.5], "optB88-vdW": [-3.7, -0.9, 1.1], "RPBE": [-5.4, -2.3, -0.1], "range": [2.6, 2.1, 1.8], "range_without_RPBE": [0.9, 0.7, 0.6]}}, "backward": {"rev-vdW-DF2_zero_point_change_to_the_top_eV": -0.05, "rev-vdW-DF2_prefactor_over_the_top_at_300_°C_per_s": "1.0e+13", "log10_rate_constant_per_s": {"rev-vdW-DF2": [1.5, 3.5, 5.0], "r²SCAN+rVV10": [0.5, 2.8, 4.3], "optB88-vdW": [0.8, 2.9, 4.5], "RPBE": [0.7, 2.9, 4.4], "range": [1.0, 0.7, 0.7], "range_without_RPBE": [1.0, 0.7, 0.7]}}}, "in_rev-vdW-DF2": {"apart": {"CH3*": "C to 1 Si", "CH2*": "C to 2 Si", "H*": "H to 1 Si"}, "along_the_path": {"before": {"eV_against_the_top_on_the_structures_mesh": -1.56, "parting_C1–H2_Å": 1.1, "bonded": "C to 1 Si"}, "top": {"eV_against_the_top_on_the_structures_mesh": 0.0, "parting_C1–H2_Å": 1.68, "bonded": "C to 1 Si and 1 W; H to 1 Si and 1 W"}, "after": {"eV_against_the_top_on_the_structures_mesh": -0.16, "parting_C1–H2_Å": 2.33, "bonded": "C to 1 Si and 1 W; H to 1 Si and 1 W"}}, "at_the_top": {"bonds_to_the_slab_Å": {"C1–Si(s)": [1.83], "C1–W(s)": [2.44], "H2–W(s)": [1.83], "H2–Si(s)": [1.89]}, "own_bonds_Å": {"C1–H3": 1.09, "C1–H4": 1.1}, "bader_charge_e": -1.09, "bader_charges_e": {"C1": -0.97, "H2": -0.21, "H3": 0.05, "H4": 0.05}, "work_function_eV": {"clean": 4.63, "with_it": 4.43}, "d_band_centre_of_the_bonded_atoms_when_clean_eV": -0.31, "largest_move_of_a_slab_atom_Å": 0.71, "wavenumbers_cm-1": "820i 192 324 497 625 672 847 951 1332 1587 2987 3066", "structure_Å": "C1 0.00 0.00 1.10; H2 1.50 0.24 0.39; H3 -0.22 0.85 1.75; H4 0.56 -0.78 1.62; W(s) 0.64 0.70 -1.15; Si(s) -1.30 -0.61 -0.02; Si(s) 3.10 -0.13 -0.53"}}, "doubts": ["Some of these results are doubtful; see the notes after them."], "notes_on_the_results": {"doubts": ["CH2* moves distant atoms of the slab by up to 0.41 Å, so its energy may include a change of the face itself.", "The top moves distant atoms of the slab by up to 0.48 Å, so its energy may include a change of the face itself."]}, "run_times": ["a search for a fragment's poses with the learned potential PET-MAD (88 atoms): 124 s on 16 vCPUs (AMD EPYC).", "a search for a step's saddles with the learned potential PET-MAD (88 atoms): 1,003 s on 16 vCPUs (AMD EPYC).", "rev-vdW-DF2 search for a saddle and its ends in our DFT code, with the learned potential PET-MAD choosing the steps (88 atoms): 475 s on 16 vCPUs (AMD EPYC).", "rev-vdW-DF2 relaxation of a slab in our DFT code (84 atoms): 26 s on 16 vCPUs (AMD EPYC).", "rev-vdW-DF2 single point on a slab in our DFT code, with a search for lower electronic states, 3 runs (84 to 88 atoms): 16 to 292 s each on 16 vCPUs (AMD EPYC).", "r²SCAN+rVV10 single point on a slab in our DFT code, with a search for lower electronic states, 2 runs (84 to 88 atoms): 82 to 183 s each on 16 vCPUs (AMD EPYC).", "optB88-vdW single point on a slab in our DFT code, with a search for lower electronic states, 2 runs (84 to 88 atoms): 29 to 49 s each on 16 vCPUs (AMD EPYC).", "RPBE single point on a slab in our DFT code, with a search for lower electronic states, 2 runs (84 to 88 atoms): 19 to 37 s each on 16 vCPUs (AMD EPYC).", "searches for saddles and their ends with a learned potential, and not DFT (88 atoms): 23 s on one shared H100.", "rev-vdW-DF2 force constants of an adsorbate by finite differences in our DFT code (88 atoms): 410 s on 16 vCPUs (AMD EPYC)."]}